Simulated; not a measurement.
{"formula": "Cs2RbGe2Br7", "space_group": "C2/m", "property": "point defect", "of": {"defect": "Cs on Rb's site"}, "method": {"name": "r²SCAN+rVV10 supercell at one k-point, searched from several starting structures in PBEsol, corrected for its size, and set against HSE06's band edges", "program": "VASP 6.6.1, with our DFT code for the band edges and the permittivity, and pydefect 0.10.1 for the correction"}, "notes": ["Charges from +2 to −2 were calculated, in a supercell of 48 atoms whose images lie 11.0 Å apart. There, at one mean-value k-point, away from Γ, VASP relaxed 15 defect structures with PBEsol, and then, with r²SCAN+rVV10, the best at each charge that the defect held. A relaxation stops, often at its first step in the second functional, once it is predicted to gain under 4 meV more in the first or 8 meV in the second, and that gain is counted. One that runs out of steps may have up to 50 meV left. The size correction (after Kumagai and Oba) uses a static permittivity of 19 to 29 by axis.", "An electron that might trap itself beside it wasn't sought. Only the nearest neighbours are listed, so longer bonds may be left out.", "The remaining notes are on the crystal's structure and ground state.", "The gap of a halide in r²SCAN+rVV10 is typically 25 to 35% too narrow, by our tests."], "caution": "Some of these results are doubtful; see the notes after them.", "values": {"host_band_gap_eV": 1.77, "stable_charges": [0], "transition_levels": [], "formation_energy_with_fermi_level_at_valence_band_top_eV": {"0": -0.17}, "formation_energy_with_fermi_level_in_mid_gap_eV": -0.17, "growth_for_these_energies": {"chemical_potentials_from_elements_at_0_K_eV": {"Cs": -3.08, "Rb": -2.93}, "in_equilibrium_with": ["the phases into which the crystal would decompose, in its place", "elemental Ge", "solid RbBr from the Materials Project", "solid CsGeBr₃ from the Materials Project", "solid CsBr from the Materials Project"]}}, "structure": {"cell": {"a": 7.816, "b": 7.761, "c": 14.751, "beta": 104.49}, "sites": [["Cs", "4i", 0.179, 0, 0.3608], ["Rb", "2a", 0, 0, 0], ["Ge", "4i", 0.388, 0, 0.8049], ["Br", "2b", 0, 0.5, 0], ["Br", "4i", 0.3012, 0, 0.611], ["Br", "8j", 0.1673, 0.2425, 0.8144]], "relaxed_in": "r²SCAN+rVV10", "starting_structure": "a calculated one from the Alexandria database"}, "ground_state": {"method": "r²SCAN+rVV10", "program": "our DFT code", "energy_above_hull_meV_per_atom": 22, "magnetic_order": "none"}, "notes_on_the_results": {"notes": ["Its formation energy is below zero at every Fermi level, so either the crystal takes up this defect in bulk, or a competing phase that would limit it isn't listed.", "Aligned by the mean electrostatic potential, HSE06's valence-band top lies 0.18 eV below r²SCAN+rVV10's, and its conduction-band bottom 0.19 eV above r²SCAN+rVV10's, whose gap is 1.40 eV with the supercell's settings. Unless it is said below, a deep level stays put while those edges move, so its depth changes by that edge's shift.", "The defect is neutral at every Fermi level, with no level in the gap.", "At a charge of 0, it has 12 Br at 3.83 to 3.93 Å, where Rb had 12 Br at 3.81 to 3.91 Å.", "By these energies the crystal can't form from Br₂ at 1000 K and 1 bar (−1.08 eV for Br), so, of the growths that its competing phases allow, the one that needs the least of that gas is taken, whether or not it is the best. These energies put the crystal 23 meV per atom above its competing phases of other formulas, which is within the functional's error, so it is taken as level with them, which narrows the chemical potentials' range or fixes them."], "on_the_method": {"known_error": "This sort of defect wasn't checked systematically, but donors' levels deeper than 0.1 eV were 0.4 eV from measured ones on average, and anion vacancies' 0.6 eV; formation energies were 0.5 eV off for Schottky and Frenkel pairs, nearly all in halides, and a like calculation of neutral oxygen vacancies was 0.8 eV off."}}, "run_times": {"this_property": ["Our DFT code, r²SCAN single point, 2 runs (12 atoms): 13 s (24 k-points) and 27 s (96 k-points) on 4 vCPUs (Intel Xeon).", "Our DFT code, r²SCAN single point with band energies (12 atoms, 24 k-points, bands at 78 k-points): 15 s on 16 vCPUs (Intel Xeon).", "Our DFT code, r²SCAN single point with band energies, 3 runs (12 atoms): from 19 s (48 k-points, bands at 4 k-points) to 24 s (24 k-points, bands at 30 k-points) on 4 vCPUs (Intel Xeon), summing to 66 s.", "Our DFT code, HSE06 single point (12 atoms, 48 k-points): 2.2 min on 32 vCPUs (Intel Xeon).", "Our DFT code, r²SCAN DFPT Γ-point phonons, permittivity and Born charges with their ground state (12 atoms, 72 k-points, 432-point k-mesh for the density and further k-points of its own for the field's response): 6.2 min on 16 vCPUs (Intel Xeon).", "Our DFT code, r²SCAN DFPT Γ-point phonons with their ground state (12 atoms, 243 k-points): 2.9 min on 16 vCPUs (Intel Xeon).", "pydefect, finite-size charge corrections, 13 runs: 2 to 4 s each on 4 vCPUs (AMD EPYC), summing to 28 s.", "Its runs, timed or not, include those on the perfect crystal, and any on an element, but not those behind its hull of competing phases."]}}